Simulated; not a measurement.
{"formula": "Sc11Mg9Ag4", "space_group": "Cmmm", "property": "magnetic ground state among collinear orders", "method": {"name": "r²SCAN", "program": "dft", "known_error": "On metals with no moment on V to Ni or in an f shell in our tests, it told rightly whether a magnet has a net moment or is an antiferromagnet in 4 of 7, gave moments to 7 of 18 that have no magnetic order, and made weak magnets' moments several times too large. Its competing phases and elements may have used any of our builds. Put on one zero, their energies agreed within 0.13 meV per atom in nine of ten, but about one magnetic run in fifty ended in another state."}, "notes": ["The moments are spins alone, and a site's is that within a sphere whose radius is about 0.4 of its atom's shortest bond.", "A label such as Sc1 counts that element's sites, in the structure's order."], "caution": "Some of these results are doubtful; see the notes after them.", "structure": {"cell": {"a": 14.313, "b": 21.677, "c": 3.449}, "sites": [["Sc", "2a", 0, 0, 0], ["Sc", "4g", 0.2938, 0, 0], ["Sc", "4i", 0, 0.1566, 0], ["Sc", "4i", 0, 0.3644, 0], ["Sc", "8p", 0.2409, 0.1727, 0], ["Mg", "2c", 0.5, 0, 0.5], ["Mg", "8q", 0.1078, 0.2588, 0.5], ["Mg", "8q", 0.1398, 0.0741, 0.5], ["Ag", "8q", 0.1494, 0.4008, 0.5]], "relaxed_in": "r²SCAN", "starting_structure": "a calculated one from the Alexandria database"}, "values": {"magnetic_order": "antiferromagnetic", "kind_of_order_is_decided_in_this_method": false, "net_moment_μB_per_formula_unit": 0.0, "site_moments_μB": {"Sc1": [0.28, -0.28], "Sc3": [0.11, -0.11]}, "list_of_orders": [{"order": "the ground state's order (spins opposed in none of the Sc1–Sc1 pairs at 3.45 Å and all at 12.99 Å)", "energy_meV_per_magnetic_atom": -2.0}, {"order": "parallel spins", "energy_meV_per_magnetic_atom": 0}, {"order": "spins opposed in none of the Sc1–Sc1 pairs at 3.45 Å and half at 12.99 Å", "energy_meV_per_magnetic_atom": 0.7}, {"order": "spins opposed in half of the Sc1–Sc1 pairs at 3.45 Å and all at 12.99 Å (0.2 μB on Sc)", "energy_meV_per_magnetic_atom": 13.1}]}, "ground_state": {"method": "r²SCAN", "program": "dft", "energy_above_hull_meV_per_atom": 0}, "notes_on_the_results": {"notes": ["By their coarse meshes of k-points, the list's energies can be several meV off.", "The magnetic order is undecided, since the lowest states are too close to rank with confidence. One of them has a net moment of 0.7 μB per formula unit, and the values are for another. Spins are parallel out to 10.35 Å, and opposed in all of the Sc1–Sc1 pairs at 12.99 Å and in all at 13.44 Å. The spins form alternating (010) layers, 10.8 Å apart. DFT often gives a metal weak moments that the real one lacks, so this one's may not be real.", "This is the lowest state found from eight collinear starts. The list's distances and energies, per magnetic atom, are from rougher runs with fewer k-points, on the structure relaxed from parallel spins. With the full k-points, and relaxed only where that promised a gain, this state lies 1.0 meV per magnetic atom below parallel spins. Relaxing this order promised next to no gain, so its structure is the one to which the parallel start relaxed. The list leaves out the state without moments, which lies at +16.6. The atoms that count as magnetic here are 1/11 of the Sc."]}}